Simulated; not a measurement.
{"material": "amorphous As₂₉Ge₁₆Si₁₃Te₄₂", "nominal_atomic_percent": {"As": 29.0, "Ge": 16.0, "Si": 13.0, "Te": 42.0}, "how_its_cells_were_made": "A learned potential (a NEP) cooled 6 melts of about 100 atoms (starting temperature 1200 K) at 0.7 K/ps, under 0.3 GPa, and another, PET-MAD, annealed them. VASP, in r²SCAN+rVV10 without spin, then relaxed each glass's atoms and volume at 0 K. The melts were cooled under a load, which was chosen to bring six trial glasses near their measured densities. So fast a quench leaves more disorder than a real glass has, and the composition may really crystallise or unmix.", "cell": "Number 1 of 6. One cell's values scatter about the glass's.", "atoms_in_the_cell": {"As": 28, "Ge": 16, "Si": 13, "Te": 41}, "structure": {"method": "A learned potential's quench, last relaxed in r²SCAN+rVV10 by our DFT code.", "cubic_cell_side_angstrom": 14.522, "positions_angstrom": {"As": [[0.57, 3.7, 12.41], [0.23, 11.1, 4.39], [10.52, 2.56, 1.19], [1.89, 11.21, 0.81], [6.29, 12.6, 3.8], [5.45, 1.22, 5.51], [1.49, 4.7, 10.36], [0.76, 13.28, 14.39], [12.09, 5.39, 3.4], [14.33, 3.36, 8.98], [4.27, 11.76, 0.25], [0.2, 8.61, 4.84], [12.68, 4.32, 10.62], [8.67, 0.84, 3.95], [14.16, 8.3, 2.41], [7.15, 9.53, 2.19], [12.66, 6.48, 9.38], [9.55, 14.02, 5.83], [2.31, 11.87, 3.17], [5.23, 0.65, 9.57], [11.03, 12.45, 9.5], [4.52, 2.95, 9.07], [2.81, 3.19, 13.58], [8.47, 1.08, 7.46], [7.62, 2.46, 5.59], [5.77, 10.22, 4.13], [6.66, 3.85, 8.19], [4.09, 1.06, 13.27]], "Ge": [[14.01, 13.78, 7.34], [12.02, 8.7, 14.05], [6.64, 9.16, 6.5], [0.15, 5.65, 13.94], [5.31, 9.47, 0.52], [8.4, 6.53, 13.33], [9.62, 0.09, 13.52], [0.58, 10.8, 9.62], [3.04, 14.27, 8.9], [12.21, 12.82, 11.7], [12.82, 1.62, 3.79], [9.86, 10.5, 10.54], [8.8, 10.96, 12.81], [7.98, 9.24, 9.27], [6.21, 7.93, 13.28], [6.79, 5.51, 10.03]], "Si": [[4.74, 4.65, 13.54], [2.68, 3.54, 1.43], [7.77, 11.86, 2.03], [10.94, 1.22, 10.15], [3.97, 2.53, 6.79], [6.28, 0.19, 7.49], [3.51, 9.85, 3.54], [0.28, 6.79, 10.36], [5.48, 5.64, 7.09], [10.86, 4.9, 1.41], [2.39, 13.99, 12.81], [7.92, 12.3, 5.56], [10.49, 2.34, 3.61]], "Te": [[7.3, 12.84, 14.17], [11.95, 5.86, 13.78], [6.35, 12.22, 7.59], [13.32, 10.83, 2.2], [11.08, 12.33, 14.02], [11.97, 9.18, 11.38], [5.07, 4.46, 1.53], [10.04, 4.5, 4.84], [1.39, 8.4, 8.78], [4.76, 6.93, 9.19], [3.88, 6.81, 12.7], [10.22, 3.61, 10.03], [6.46, 9.81, 11.45], [7.05, 6.74, 5.48], [2.04, 0.89, 6.76], [14.45, 11.59, 12.4], [10.09, 12.42, 2.6], [4.68, 0.51, 1.23], [12.04, 1.06, 7.89], [0.32, 3.11, 4.57], [13.2, 13.73, 4.73], [6.79, 3.93, 12.25], [11.69, 7.98, 3.2], [13.0, 11.26, 7.95], [9.32, 8.97, 14.47], [13.77, 5.25, 7.28], [2.38, 1.43, 2.76], [3.45, 4.77, 5.79], [12.89, 1.39, 1.18], [9.05, 10.07, 5.7], [3.43, 8.12, 1.73], [0.48, 7.91, 12.63], [2.9, 11.67, 8.64], [1.29, 0.43, 10.72], [8.99, 6.89, 10.08], [3.83, 12.0, 12.17], [12.44, 0.92, 12.16], [8.49, 5.74, 1.49], [0.6, 4.91, 1.97], [8.96, 14.24, 10.82], [2.73, 8.55, 5.52]]}}, "density": {"method": "The volume that VASP's r²SCAN+rVV10 gave after the learned potential's quench.", "known_error": "It was about 4% under the measured density in 32 chalcogenide glasses and films.", "g_per_cm3": 4.8}, "thermal_conductivity": {"method": "Calculated by the harmonic theory of Allen and Feldman, in r²SCAN+rVV10 without spin, by our plane-wave PAW DFT code. That relaxed the cell's atoms again at its volume, to 0.003 eV/Å, and found its force constants by perturbation theory, at 300 eV and Γ. They were interpolated to 4×4×4 wavevectors. The long-ranged forces of the Born charges are left out in this cell, where the filled and empty levels at that k-point, which may be a defect's, lie within 0.5 eV, and the levels there are smeared by 0.05 eV. A mode's diffusivity sums its couplings to the others by the heat flux, and we gave that sum's delta function a Gaussian's standard deviation of 0.39 meV, which is four spacings of the lower half of the modes. The modes have Bose–Einstein statistics, and the structure is frozen at every temperature. Anharmonicity, the long free paths of sound waves, any electrons' heat and a film's interfaces are left out.", "known_error": "It usually reads low, and it failed its check on changes. For about 35 chalcogenide glasses and films at room temperature, it gave a median of about 0.75 of the measured value, and 0.6 to 1.15 for eight in ten. Most bulk selenides read about 0.7, as did Ge₂Sb₂Te₅, the best-measured film, while one laboratory's films and two Te-rich glasses mostly read high. It followed the changes among bulk Ge–Ga–Se glasses, but among like tellurides it did worse than assuming none. Other temperatures are unchecked, and many such glasses soften or crystallise below 600 K.", "at_300_k_w_per_m_k": 0.131, "along_x_y_and_z_at_300_k_w_per_m_k": [0.129, 0.145, 0.118], "by_temperature_w_per_m_k": {"100 K": 0.121, "150 K": 0.127, "200 K": 0.129, "250 K": 0.13, "300 K": 0.131, "400 K": 0.131, "500 K": 0.132, "600 K": 0.132}}, "run_times": ["r²SCAN+rVV10 relaxation, perturbation theory and Allen–Feldman sums in our DFT code (98 atoms): 969 s on 16 vCPUs (AMD EPYC)."]}